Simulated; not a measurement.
{"formula": "Ag3RhF7", "space_group": "Cm", "property": "magnetic ground state among collinear orders", "method": {"name": "r²SCAN", "program": "dft", "known_error": "On oxides and halides that come out as metals without a U in our tests, it told rightly whether a magnet has a net moment or is an antiferromagnet in 25 of 44, and gave moments to 32 of 38 that have no magnetic order. Its competing phases and elements may have used one too. Put on one zero, their energies agreed within 0.13 meV per atom in nine of ten, but about one magnetic run in fifty ended in another state."}, "notes": ["The moments are spins alone, and a site's is that within a sphere whose radius is about 0.4 of its atom's shortest bond.", "A label such as Ag1 counts that element's sites, in the structure's order.", "Without a U, r²SCAN can turn an insulating oxide or halide with moments into a metal.", "r²SCAN can give a metal moments that are too large, or that the real one lacks, and can choose the wrong order."], "caution": "Some of these results are doubtful; see the notes after them.", "values": {"magnetic_order": "ferromagnetic", "kind_of_order_is_decided_in_this_method": true, "net_moment_μB_per_formula_unit": 1.0, "magnetisation_T": 0.076, "site_moments_μB": {"Ag1": 0.04, "Ag2": 0.18, "Rh": 0.22, "F1": 0.11, "F2": 0.04, "F5": 0.03}, "spin_polarisation_at_fermi_level_percent": -97, "whole_band_gap_of_the_insulating_spin_eV": 1.91, "list_of_orders": [{"order": "parallel spins", "energy_meV_per_magnetic_atom": 0}, {"order": "spins opposed in all of the Ag2–Ag2 pairs at 4.04 Å and all at 5.17 Å (0.1 μB on Rh)", "energy_meV_per_magnetic_atom": 8.7}, {"order": "spins opposed in none of the Ag2–Ag2 pairs at 4.04 Å and all at 5.17 Å (0.1 μB on Rh)", "energy_meV_per_magnetic_atom": 9.8}, {"order": "spins opposed in all of the Ag2–Ag2 pairs at 4.04 Å and none at 5.17 Å (0.1 μB on Rh)", "energy_meV_per_magnetic_atom": 9.8}]}, "structure": {"cell": {"a": 8.089, "b": 7.435, "c": 6.03, "beta": 122.2}, "sites": [["Ag", "2a", 0, 0, 0], ["Ag", "4b", 0.0023, 0.2464, 0.4358], ["Rh", "2a", 0.5024, 0, 0.9455], ["F", "2a", 0.0114, 0, 0.6286], ["F", "2a", 0.3769, 0, 0.15], ["F", "2a", 0.6449, 0, 0.7664], ["F", "4b", 0.1605, 0.3022, 0.1797], ["F", "4b", 0.3457, 0.1937, 0.711]], "relaxed_in": "r²SCAN", "starting_structure": "a calculated one from the Alexandria database"}, "ground_state": {"method": "r²SCAN", "program": "dft", "energy_above_hull_meV_per_atom": 21}, "notes_on_the_results": {"notes": ["By their coarse meshes of k-points, the list's energies can be several meV off.", "The polarisation is averaged over about 0.1 eV, and is negative since it favours the minority spin.", "This is the lowest state found from ten collinear starts. The list's distances and energies, per magnetic atom, are from rougher runs with fewer k-points, on the structure relaxed from parallel spins. With the full k-points, and relaxed only where that promised a gain, the best other state lies 8.9 meV per magnetic atom higher. The list leaves out the state without moments, which lies at +20. The atoms that count as magnetic here are 2/3 of the Ag and all of the Rh.", "The ground state's Fermi level lies about 0.2 eV below a gap of about 1.6 eV, with 1 hole between them for every 11 atoms. It is a half-metal, with its gap in the majority spin."]}}